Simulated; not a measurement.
{"defect": "interstitial H", "place": "10.4 Å from the electrode's outer plane at interface 2, in the monoclinic HfO₂", "stack": "monoclinic HfO₂(010) between TiN(001) electrodes", "series": ["Interstitial H, in a stack of monoclinic HfO₂(010) between TiN(001) electrodes, by its depth", "Interstitials in the middle of the oxide, in a stack of monoclinic HfO₂(010) between TiN(001) electrodes, by the element", "Interstitial H in the middle of the oxide, for monoclinic HfO₂ between electrodes, by the electrode"], "model": "The clean cell has 288 atoms and an area of 107 Å², with sides of 10.6 and 10.7 Å. It repeats the electrode and the oxide with no vacuum, so it's a shorted capacitor with two interfaces, whose outer planes of metal are 21.5 Å apart. The electrode is 5 atomic planes of rock-salt TiN(001). It's strained by +2.5% and −3.0% in the plane, to fit the oxide, which has r²SCAN's lattice. The oxide has its exact formula, with no further oxygen for the electrode. From interface 1 to 2, its planes of 8 cations have 12, 12, 16, 16, 16, 16, 13 and 11 O atoms before, between and after them. The electrode has drawn O outwards, so that the oxide's outer layers are rebuilt and have O vacancies of their own. The learned potential PET-MAD annealed its faces from 2200 K, with springs that kept the electrode whole and the layers from mixing. r²SCAN took the lowest of 3 such stacks, tried 14 local disturbances on it (none of the last round lowered it by over 0.06 eV), and relaxed its atoms and period. It is one model, and a real interface has many structures. ", "method": "Plane-wave PAW DFT, with waves that fade out about a cutoff of 510 eV and end at 561, a shifted 2×2×1 k-mesh and 0.2 eV of Gaussian smearing, extrapolated to none. The meta-GGA r²SCAN and the screened hybrid HSE06 each relaxed all the atoms, and the meta-GGA LAK is a single point on r²SCAN's structures. Each functional's last run had a search for lower electronic states, and a free spin unless a note says otherwise. A hybrid gives the oxide the widest gap of these, and is the least suited to the metal. The learned potential PET-MAD relaxed 28 starts at this site. r²SCAN relaxed 3 of the resulting forms, and then the lowest with its ions moved as for a higher and a lower charge. HSE06 began from r²SCAN's lowest, from any near rival of another charge, and with those moves if a level lay near the Fermi level. Before r²SCAN's lowest form was chosen, another learned potential relaxed 64 distortions of the best so far, and r²SCAN relaxed 1 of the new forms that it gave. The lattice is the clean stack's. Every formation energy includes r²SCAN's step to a 4×4×1 mesh, which is +0.02 eV. The oxide's band edges are its bulk's in the same functional, lined up by the potential at its inner atoms. The cell is neutral, so any charge on the defect comes from the electrodes, whose Fermi level sets it. Every value is for this cell's 9.4 × 10¹³ defects per cm², with no correction to a lone defect. Inside the oxide that density favours smaller charges, lowers a positive defect's levels and raises a negative one's. No value has vibrations or temperature.", "known_errors": "Against 10 measured barriers for electrons, in stacks with stoichiometric interfaces, HSE06 was 1.34 eV off on average (42% of their size), mostly too low. That failed our check, as it did no better between like cases than predicting no change. Against 8 measured barriers for electrons, in stacks with oxidised interfaces, HSE06 was 0.80 eV off on average (25% of their size), mostly too low. That failed our check, as it did no better between like cases than predicting no change. A defect's shift of the barrier had the measured sign in 9 of 9 cases in HSE06, as a median over sites, though 7 of those medians were under 0.1 eV. No formation energy or size of a shift was checked. Where this model's barriers differ from a real gate's, a defect inside the oxide can take another charge there, and its energy differs by about its charge times that. In r²SCAN, doubling the cell's area (at one k-point) lowered the formation energies of charged defects inside the oxide by 0.07 to 0.21 eV in HfO₂ (four cases, averaging 3.5% of their mean size) and by 0.4 to 0.5 eV in SiO₂ (three, 23%). It moved two in amorphous Al₂O₃ by −0.1 and +0.7 eV, the second of which had rebuilt the small cell's glass, and two at an interface by up to 0.06 eV. A harder search, from other random starts, agreed within 0.02 eV in 22 of 23 sampled cases, and lowered one O vacancy in a glass by 1.4 eV (23%). Both used only PET-MAD. Further starts from another learned potential lowered 5 of 50 cases by over 0.1 eV, by a median of 0.4 eV (19%) and up to 4.8, and the method says whether this case had those. No search annealed, so a lower form can still be missed, above all in a glass.", "notes": ["The clean oxide has filled states of its own in its gap, 0.6 eV under the Fermi level in r²SCAN.", "Only places within 3 to 4 Å of one void were tried."], "conventions": "A formation energy exchanges atoms with H₂ molecules. Edges and peaks count from the Fermi level, and the near atoms' places from the defect, with z rising through the oxide from interface 1 to 2. The barrier runs from the Fermi level to the oxide's conduction edge, and HSE06's is for its own relaxed stack. The bands' shift fades towards a far electrode because the two are shorted. A peak is one in the density of Kohn–Sham states on the oxide's atoms near the defect, between −5 and +2.8 eV, and isn't a charge transition level. An orbital of both spins that lay wholly on those atoms would count as two states. The defect's charge state counts from the clean site, and is inferred from the count of electrons, the spin and the electrode's gain of Bader electrons, where those agree. Other charge states are given if they were found within 0.7 eV in r²SCAN, or 0.35 in HSE06. The electrode's gain is a tenth to four fifths of the charge, since the oxide's polarisation offsets part of it, and its outer layer can take part.", "formation_energy_eV": {"HSE06": 0.8, "LAK": 0.9, "r²SCAN": 0.84}, "inferred_charge_state": {"HSE06": "−1", "LAK": "−1", "r²SCAN": "−1"}, "agreement_of_the_functionals": {"formation_energy": "the same sign in all, with a spread of 0.10 eV, or 12% of its mean size"}, "relaxed_structure": {"HSE06": {"bonds_angstrom": {"H289": {"Hf227": 1.99, "Hf208": 1.99}}, "largest_move_of_a_host_atom_angstrom": {"within 5 Å": 0.39, "beyond": 0.08}, "near_atoms_angstrom": {"H289": [0.0, 0.0, 0.0], "Hf227": [-0.47, -0.1, 1.93], "Hf208": [1.98, -0.17, -0.08], "O211": [-1.68, 1.09], "O214": [0.75, -1.75, 1.03], "O196": [-1.12, -1.65], "O223": [1.35, 0.84, 1.6], "Hf201": [-0.59, -2.38, -0.53], "O187": [-0.54, 1.56, -2.01], "O217": [-1.95, -1.5, 0.95], "O191": [-1.82, -1.04, -1.77], "O200": [2.06, 1.57, -1.18], "Hf203": [-1.45, 2.66, -0.52], "Hf179": [-0.49, -0.12, -3.15], "Hf207": [-3.2, -0.12, -0.09], "O215": [-0.13, 3.49, 0.94], "O235": [-0.44, 1.54, 3.3]}}, "r²SCAN": {"bonds_angstrom": {"H289": {"Hf227": 1.98, "Hf208": 1.98}}, "largest_move_of_a_host_atom_angstrom": {"within 5 Å": 0.4, "beyond": 0.07}}}, "other_minima_without_the_electronic_search": {"r²SCAN": [{"eV_higher": 1.13, "bonded_to": "three Hf"}, {"eV_higher": 1.33, "bonded_to": "one O"}, {"eV_higher": 1.37, "bonded_to": "one O"}]}, "electrons": {"HSE06": {"oxide_edges_nearest_the_defect_in_the_clean_stack_eV": {"valence": -4.62}, "those_edges_as_the_layer_of_defects_shifts_them_eV": {"valence": -4.3, "conduction": 1.38}, "peaks_that_it_adds_in_that_gap": [{"eV": -3.17, "state": "filled", "states_on_the_near_atoms": 1.8, "mostly_on": ["H289", "O211", "O214"]}], "bader_electrons_gained_by_the_electrode": -0.48, "bader_charges": {"H289": -0.53, "Hf227": 2.7, "Hf208": 2.7}, "their_changes_from_the_clean_stack": {"Hf227": -0.07, "Hf208": -0.07}, "spin_on_the_near_atoms_muB": 0.0, "shift_of_the_oxide's_bands_eV_by_distance_from_that_interface": {"4 Å": 0.22, "7 Å": 0.31, "11 Å": 0.32, "14 Å": 0.23, "17 Å": 0.14}}, "LAK": {"oxide_edges_nearest_the_defect_in_the_clean_stack_eV": {"valence": -3.95}, "those_edges_as_the_layer_of_defects_shifts_them_eV": {"valence": -3.59, "conduction": 1.21}, "peaks_that_it_adds_in_that_gap": [{"eV": -2.67, "state": "filled", "states_on_the_near_atoms": 1.7, "mostly_on": ["H289", "O211", "O214"]}], "bader_electrons_gained_by_the_electrode": -0.47, "bader_charges": {"H289": -0.56, "Hf227": 2.72, "Hf208": 2.72}, "their_changes_from_the_clean_stack": {"Hf227": -0.06, "Hf208": -0.06}, "spin_on_the_near_atoms_muB": 0.0, "shift_of_the_oxide's_bands_eV_by_distance_from_that_interface": {"4 Å": 0.23, "7 Å": 0.34, "11 Å": 0.35, "14 Å": 0.25, "17 Å": 0.16}}, "r²SCAN": {"oxide_edges_nearest_the_defect_in_the_clean_stack_eV": {"valence": -3.8}, "those_edges_as_the_layer_of_defects_shifts_them_eV": {"valence": -3.47, "conduction": 1.12}, "peaks_that_it_adds_in_that_gap": [{"eV": -2.51, "state": "filled", "states_on_the_near_atoms": 1.7, "mostly_on": ["H289", "O211", "O214"]}], "bader_electrons_gained_by_the_electrode": -0.44, "bader_charges": {"H289": -0.53, "Hf227": 2.66, "Hf208": 2.66}, "their_changes_from_the_clean_stack": {"Hf227": -0.06, "Hf208": -0.06}, "spin_on_the_near_atoms_muB": 0.0, "shift_of_the_oxide's_bands_eV_by_distance_from_that_interface": {"4 Å": 0.22, "7 Å": 0.32, "11 Å": 0.34, "14 Å": 0.24, "17 Å": 0.15}}}, "run_times": ["search of the defect's forms with the learned potential PET-MAD (289 atoms): 253 s on 16 vCPUs (Intel Xeon).", "relaxation with r²SCAN (288 atoms): 193 s on 16 vCPUs (AMD EPYC).", "single point with r²SCAN, 4 runs (288 to 289 atoms): 322 to 994 s each on 32 vCPUs (AMD EPYC).", "relaxation with r²SCAN, 6 runs (289 atoms): 403 to 920 s each on 32 vCPUs (AMD EPYC).", "relaxations with a learned potential, and not DFT (289 atoms): 13 s on one shared H100.", "single point with HSE06, 3 runs (288 to 289 atoms): 215 to 247 s each on one H200.", "relaxation with HSE06, 2 runs (288 to 289 atoms): 38 to 53 s each on one H200.", "single point with LAK, 2 runs (288 to 289 atoms): 1,003 to 1,166 s each on 32 vCPUs (AMD EPYC, Intel Xeon)."]}